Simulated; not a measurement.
{"formula": "YAu2Al4", "space_group": "Pnma", "property": "orbital make-up of the electronic states", "method": {"name": "r²SCAN, with Löwdin's projections of the states", "program": "our DFT code", "known_error": "In our tests on 61 crystals, our DFT code and VASP agreed within 0.05 eV on a centre and 1 point on a share nine times in ten, but another choice of orbitals often changes a share by 10 to 60% of itself, and typically moves a centre by 0.1 eV, or by 0.3 for an early metal's d and 0.7 for a metal's p."}, "notes": ["Our DFT code projects the states on free atoms' orbitals, made orthogonal by Löwdin's method, and our own script averages over energy, so counts and shares are approximate.", "A shell's centre is the mean energy of the middle 80% of its filled states, over all its element's atoms, and its marks are the means around their 10% and 90% points. Its count includes its share of the bonds, so a formally empty shell has one too.", "Energies are from the Fermi level, and states are counted down to −12 eV, or −17 for Y 4d and Al 3p. A shell may have gaps between its marks, so its centre is a mean and needn't be a level. Weight in a distant band can pull a mark far out, and the centre too.", "Densities of states are of both spins, and are converged to about 5%, except beside narrow peaks and in dips. Those at the Fermi level are averaged over about 0.1 eV, so beside a steep edge they take in its tail.", "The rest of the states lies in shells that aren't named, such as most elements' outer s, or in no orbital, as between the atoms. Most metals' empty p shells aren't projected on, so their neighbours' counts and shares take in part of that weight.", "The d shell of Y is wide enough to take in part of the neighbours' states, so its weight in the filled states and at the Fermi level can be too high.", "These states are calculated without spin–orbit coupling, which would split Au 5d."], "structure": {"cell": {"a": 17.16, "b": 4.304, "c": 6.889}, "sites": [["Y", "4c", 0.1408, 0.25, 0.0152], ["Au", "4c", 0.2161, 0.25, 0.5385], ["Au", "4c", 0.4642, 0.25, 0.7488], ["Al", "4c", 0.0659, 0.25, 0.4731], ["Al", "4c", 0.3088, 0.25, 0.2357], ["Al", "4c", 0.3163, 0.25, 0.8322], ["Al", "4c", 0.4652, 0.25, 0.3602]], "relaxed_in": "r²SCAN", "starting_structure": "a calculated one from the Alexandria database"}, "values": {"filled_shells": {"Y 4d": {"electrons_per_atom": 2.4, "centre_eV": -2.66, "lower_mark_eV": -7.1, "upper_mark_eV": -0.5}, "Au 5d": {"electrons_per_atom": 9.5, "centre_eV": -6.22, "lower_mark_eV": -7.2, "upper_mark_eV": -4.9}, "Al 3p": {"electrons_per_atom": 2.3, "centre_eV": -3.74, "lower_mark_eV": -8.0, "upper_mark_eV": -0.8}}, "states_at_the_fermi_level_per_eV_per_atom": 0.23, "mean_states_per_eV_per_atom_in_ranges_from_the_fermi_level": {"−1.5 to 0 eV": 0.35, "−0.3 to 0 eV": 0.26, "0 to 0.3 eV": 0.21, "0 to 1.5 eV": 0.24}, "shares_at_the_fermi_level_percent": {"Al 3p": 44, "Y 4d": 29, "Au 5d": 5, "the rest": 22}, "states_at_the_fermi_level_per_eV_per_atom_of_its_element": {"Y 4d": 0.46, "Au 5d": 0.04, "Al 3p": 0.18}}, "ground_state": {"method": "r²SCAN", "program": "our DFT code", "energy_above_hull_meV_per_atom": 14, "magnetic_order": "none"}, "notes_on_the_results": {"notes": ["Within 1.5 eV of the Fermi level the density of states, per eV and atom and averaged over about 0.1 eV, is highest (0.64) at the upper end of that range. Within 1.5 eV of the Fermi level it is lowest (0.076) at +0.85 eV."]}, "run_times": {"this_property": ["Our DFT code, r²SCAN single point with density of states (28 atoms, 120 k-points, 600-point k-mesh for the density of states): 2.0 min on 16 vCPUs (Intel Xeon)."]}}